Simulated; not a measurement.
{"formula": "Rb2LiMoF6", "space_group": "Fm-3m", "property": "band gap", "method": {"name": "HSE06, without phonons or spin–orbit coupling", "program": "dft", "known_error": "In our one test on a magnet of a 4d or 5d metal HSE06's gap was about 2 eV wider than the measured one, and in 44 magnetic insulators of 3d metals it missed by 0.7 eV on average."}, "notes": ["Whether the gap is direct is judged in the zone of the magnetic cell, which is twice as large as the crystal's primitive cell and folds its bands.", "Excitations within a partly filled d shell can absorb light far below this gap.", "An atomic sphere holds only a third to three quarters of a 4d or 5d ion's spin.", "The remaining notes are on the crystal's structure and ground state.", "The gap in r²SCAN+U may be too narrow, but a U on Mo or W can also open a gap in a crystal that is really a metal.", "r²SCAN+U can choose the wrong magnetic order, or give one to a crystal that really has none."], "caution": "The crystal's structure or ground state is in some doubt; see the notes after the results.", "values": {"band_gap_eV": 4.47, "gap_type": "indirect", "least_direct_gap_eV": 4.57, "sizes_of_the_largest_moments_within_atomic_spheres_μB": {"Mo": 1.74}}, "structure": {"cell": {"a": 8.342}, "sites": [["Rb", "8c", 0.25, 0.25, 0.25], ["Li", "4a", 0, 0, 0], ["Mo", "4b", 0.5, 0.5, 0.5], ["F", "24e", 0.2518, 0, 0]], "relaxed_in": "r²SCAN+U (U = 2.7 eV on Mo)", "starting_structure": "a calculated one from the Materials Project"}, "ground_state": {"method": "r²SCAN+U", "program": "dft", "energy_above_hull_meV_per_atom": 0, "band_gap_eV": 4.92, "magnetic_order": "antiferromagnetic", "kind_of_order_is_decided_in_this_method": false}, "notes_on_the_results": {"notes": ["The remaining notes are on the crystal's structure and ground state.", "The magnetic order is undecided, since the lowest states are too close to rank with confidence."]}, "run_times": {"this_property": ["HSE06 single point with band energies (20 atoms, 32 k-points, bands at 1 k-point, spin-polarised): 24 s on 16 vCPUs (Intel Xeon).", "PBEsol+U single point (20 atoms, 8 k-points, spin-polarised): 7 s on 4 vCPUs (Intel Xeon).", "HSE06 single point (20 atoms, 32 k-points, spin-polarised): 12 s on 16 vCPUs (AMD EPYC).", "Together these used 10 vCPU-minutes."]}}